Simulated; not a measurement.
{"formula": "EuAl2Si2O8", "space_group": "P-3", "property": "magnetic ordering temperature, exchange couplings and magnons", "method": {"name": "r²SCAN+U (U = 5.4 eV on Eu) linear response, with a classical Monte Carlo", "program": "The DFT code and UppASD 6.0.2", "known_error": "It gave 0.5 to 2.9 times the measured one, and came within a quarter for none."}, "notes": ["These values belong to the calculated collinear order, which may well not be the real one, and another order would have others.", "The spins are turned slightly, with all the electrons free to relax, and the energy is mapped on E = −Σ J e·e over pairs of unit vectors, so a positive J favours parallel spins.", "The Curie–Weiss temperature is much rougher than an ordering temperature, and can have the wrong sign where couplings compete.", "A coupling's neighbours are the number of such pairs that an atom of its first site has, on average.", "With the same couplings, quantum spins S would have mean-field and Curie–Weiss temperatures (S + 1)/S times as large as these classical ones.", "The model leaves out the spins' dipolar energy, which matters where they order at a few kelvin.", "With a U the couplings and magnons may still be too strong. Classical spins order too low, which can hide that in the temperature.", "The remaining notes are on the crystal's structure and ground state.", "r²SCAN can make the volume of a compound of divalent Eu 5% too small.", "r²SCAN puts europium's filled 4f states too high, so the real gap may be much wider than r²SCAN's.", "r²SCAN can choose the wrong magnetic order, or give one to a crystal that really has none."], "caution": "Some of these results are doubtful; see the notes after them.", "values": {"curie_temperature_K": 0.42, "mean_field_temperature_K": 0.75, "curie_weiss_temperature_K": 0.75, "model_keeps_the_order": true, "magnon_bandwidth_meV": 0.083, "mean_spins_with_what_they_induce_μB": {"Eu": 7.0}, "chief_couplings": [{"pair": "Eu–Eu", "distance_Å": 5.2, "neighbours": 6, "J_meV": 0.03}]}, "structure": {"cell": {"a": 5.198, "c": 7.601}, "sites": [["Eu", "1a", 0, 0, 0], ["Al", "2d", "1/3", "2/3", 0.2889], ["Si", "2d", "1/3", "2/3", 0.7215], ["O", "2d", "1/3", "2/3", 0.5129], ["O", "6g", 0.0124, 0.4105, 0.799]], "relaxed_in": "r²SCAN", "starting_structure": "a calculated one, made by putting other elements into a structure from the Materials Project or the Crystallography Open Database and relaxing it with the learned potential PET-OMat"}, "ground_state": {"method": "r²SCAN", "program": "dft", "energy_above_hull_meV_per_atom": 0, "magnetic_order": "ferromagnetic", "kind_of_order_is_decided_in_this_method": false}, "notes_on_the_results": {"notes": ["Europium's couplings are weak, so they can be sensitive to the PAW data, to the U, and to the orbitals on which that acts, which here are orthogonalised pseudo-atomic ones.", "In this calculation it is an insulator.", "All of one atom's couplings add up to: Eu +0.19 meV. The model fades them out between 7 and 14 Å, and each sum is of the faded ones, though the chief couplings are given whole.", "In the model this order is stable against every small turn, so no spiral, canting or other order lies lower.", "In one direction its order has next to no stiffness, since its layers or chains are hardly coupled or since couplings cancel, and a lone layer or chain of such spins never quite orders. So the Monte Carlo's figure is only an estimate: the temperature at which the order spreads across the finite sample that was simulated, or across one of its layers. Whether and where the real crystal orders would depend on its anisotropy and on quantum fluctuations, which are left out.", "The magnons are from linear spin-wave theory without anisotropy, and the long waves' energy doesn't go as the square of their wavevector, so no stiffness is given for them.", "The response is on a k-mesh of 144 points, with a smearing of 0.05 eV.", "The remaining notes are on the crystal's structure and ground state.", "The magnetic order is undecided, since the lowest states are too close to rank with confidence.", "The gap depends on the order: in r²SCAN and on the same k-points, another state, with opposed spins and no net moment, has a gap that is 0.07 eV wider."]}, "run_times": {"this_property": ["r²SCAN+U single point (13 atoms, 81 k-points, spin-polarised, light settings): 10 s on 4 vCPUs (Intel Xeon).", "r²SCAN+U single point with exchange couplings (13 atoms, 144 k-points, spin-polarised): 4.6 min on 4 vCPUs (Intel Xeon).", "UppASD, classical Heisenberg Monte Carlo temperature scan with the model's ground state and spin waves (1 spin and 34 couplings per cell, supercells of some thousands of spins): 77 s on 2 vCPUs (Intel Xeon).", "Together these used 22 vCPU-minutes."]}}